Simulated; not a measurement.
{"material": "amorphous Si₄₁Y₃₃Al₂₆ oxide", "family": "silicate glasses and oxynitrides", "design": {"base": "Si", "second": "Al", "second_percent": 26, "third": "Y", "third_percent": 33, "fourth": null, "fourth_percent": 0, "nitrogen": 0}, "nominal_atomic_percent": {"Al": 9.61, "O": 63.03, "Si": 15.16, "Y": 12.2}, "method": "One cell of this glass, which learned potentials quenched from the melt and DFT then relaxed. One cell's values scatter about the glass's. Springs kept the hot anions from pairing. So fast a quench leaves more disorder than a real glass has, and the composition may really crystallise or unmix. VASP then calculated the cells in r²SCAN+rVV10 at one k-point, without spin. A cell counts as relaxed if no force is over 0.15 eV/Å. A learned potential proposes how the ions follow a strain or a field, and directions in which it slides are pinned. That can leave one cell's modulus a fifth too high. The moduli are Voigt's averages, an upper bound. Neighbours are counted within 1.32 times the cation's usual distance to its three nearest anions, and their means are over the cations. The mean bond length averages each kind of bond's median. The formation energy is from the elements' crystals and molecules, whose runs had their own cutoff and k-meshes, with no correction. The electrons' responses are plain r²SCAN's. The spectrum is of independent electrons on a finer mesh, with the empty bands raised by HSE06's shift. Tauc's line is fitted where α is 30,000 to 200,000 per cm, and no gap is given where it ends well below the cells' lowest transitions. The index is at 633 nm, from ε∞ in a finite field, with that spectrum's dispersion.", "check_against_measurements": {"summary": "Against measurements on dense films and bulk glasses of oxides and oxynitrides, this method's mean error, and its root-mean-square error in a change, were: density 1% low and 5% (45 cases); Young's modulus 18% low and 21% (29 cases); index 1% high and 3% (34 cases); dielectric constant κ 3% low and 37% (76 cases); Tauc gap 13% low and 23% (31 cases, and 1 with no value). Over amorphous materials of all sorts, they were 1% high and 2% for 50 bond lengths, and 1% high and 13% for 53 coordination numbers. No formation energy or thermal conductivity was compared.", "properties": {"density": {"bar": "met", "least_change_taken_as_resolved": "12%"}, "Young's modulus": {"bar": "missed, with an error in a change of 21% (23% among films), against a bar of 11% and 64% for predicting no change", "least_change_taken_as_resolved": "26%"}, "refractive index": {"bar": "missed, with an error in a change of 4.1% among films, against a bar of 3.5% and 19% for predicting no change", "least_change_taken_as_resolved": "7%"}, "dielectric constant κ": {"bar": "missed, with an error in a change of 37% (45% among films), against a bar of 15% and 90% for predicting no change", "least_change_taken_as_resolved": "57%"}, "Tauc gap": {"bar": "missed, with an error in a change of 23%, against a bar of 9% and 39% for predicting no change", "least_change_taken_as_resolved": "26%"}, "mean bond length": {"bar": "missed, with an error in a change of 2.7% among films, against a bar of 2% and 22% for predicting no change", "least_change_taken_as_resolved": "4%"}, "mean coordination number": {"bar": "missed, with an error in a change of 13% (15% among films), against a bar of 10% and 69% for predicting no change", "least_change_taken_as_resolved": "17%"}}}, "atoms_in_the_cell": {"Al": 10, "O": 65, "Si": 16, "Y": 12}, "density_g_per_cm3": 3.616, "youngs_modulus_gpa": 119.042, "mean_coordination": 5.0, "mean_bond_length_angstrom": 1.978, "formation_energy_ev_per_atom": -3.328, "static_dielectric_constant": 8.999, "refractive_index": 1.713, "tauc_gap_ev": 6.368, "bulk_modulus_gpa": 91.455, "shear_modulus_gpa": 46.39, "electronic_dielectric_constant": 2.885, "hse06_gap_between_levels_at_gamma_ev": 5.543, "failures": [], "structure_from_the_learned_potential": {"cubic_cell_side_angstrom": 10.926, "positions_angstrom": {"Al": [[5.083, 10.153, 4.122], [3.728, 6.34, 2.441], [5.998, 10.771, 1.132], [1.025, 4.869, 1.39], [10.906, 8.692, 9.911], [2.528, 0.13, 8.33], [10.161, 10.057, 5.174], [0.334, 3.571, 6.018], [7.151, 9.337, 5.466], [7.53, 0.947, 6.061]], "O": [[0.368, 8.599, 8.259], [2.757, 4.903, 2.238], [6.019, 5.688, 4.454], [8.643, 10.474, 6.091], [5.293, 1.244, 0.224], [10.545, 8.242, 5.056], [0.972, 3.183, 2.045], [2.94, 4.381, 8.246], [0.448, 2.008, 10.576], [3.177, 0.163, 6.699], [2.296, 7.835, 6.461], [9.641, 0.179, 3.735], [4.975, 10.764, 2.538], [10.839, 2.335, 4.77], [5.299, 6.339, 1.749], [7.824, 8.469, 9.596], [7.52, 4.567, 2.311], [2.037, 2.836, 6.281], [0.309, 6.387, 6.909], [8.279, 8.586, 4.348], [1.347, 8.292, 0.037], [9.232, 2.579, 2.584], [7.696, 0.232, 0.935], [0.824, 0.476, 8.427], [6.706, 4.488, 6.795], [3.816, 4.45, 5.535], [5.354, 8.009, 8.991], [9.589, 4.427, 5.895], [10.077, 4.593, 1.033], [3.295, 10.375, 0.356], [3.299, 1.317, 9.35], [2.166, 6.756, 8.885], [2.934, 7.868, 1.876], [9.926, 7.402, 10.52], [0.665, 9.049, 2.489], [3.117, 9.44, 8.712], [0.641, 0.569, 1.781], [6.621, 8.538, 6.872], [8.176, 2.102, 4.867], [7.1, 1.926, 7.44], [8.766, 6.745, 6.425], [5.854, 8.619, 4.234], [7.423, 6.22, 10.706], [8.958, 5.441, 8.513], [3.953, 5.674, 10.385], [8.891, 6.209, 3.892], [6.165, 3.522, 9.255], [10.344, 10.344, 10.389], [2.822, 1.802, 1.03], [0.883, 10.541, 5.413], [6.378, 10.611, 8.953], [4.664, 2.742, 7.171], [4.832, 6.595, 6.692], [9.396, 1.662, 9.164], [1.393, 4.798, 10.515], [2.62, 1.149, 4.084], [5.737, 9.251, 0.218], [8.098, 3.271, 0.171], [8.276, 8.261, 1.38], [6.197, 10.913, 5.313], [0.028, 4.088, 7.752], [0.722, 6.475, 2.15], [3.602, 6.604, 4.216], [3.379, 9.793, 4.57], [1.058, 4.775, 4.828]], "Si": [[2.629, 5.305, 9.539], [9.892, 5.406, 7.184], [1.175, 1.905, 1.105], [3.718, 0.961, 10.828], [4.644, 5.876, 5.281], [8.37, 7.522, 10.845], [8.754, 3.793, 1.574], [10.706, 0.818, 9.556], [6.139, 3.242, 7.655], [1.279, 7.869, 1.598], [2.409, 0.057, 5.293], [1.299, 7.456, 7.669], [6.35, 9.177, 9.607], [3.317, 3.585, 6.9], [9.551, 1.804, 3.983], [9.163, 7.371, 4.967]], "Y": [[3.635, 8.258, 10.452], [2.311, 3.336, 3.876], [4.327, 8.773, 6.997], [7.264, 1.493, 9.82], [6.002, 4.777, 0.294], [10.058, 3.919, 9.754], [7.774, 4.402, 4.735], [6.973, 7.154, 2.9], [1.359, 6.845, 4.695], [9.547, 10.233, 1.659], [6.946, 6.638, 7.835], [2.546, 10.471, 2.412]]}}, "structure_relaxed_by_dft": {"cubic_cell_side_angstrom": 10.907, "positions_angstrom": {"Al": [[5.079, 10.141, 4.114], [3.717, 6.323, 2.435], [5.99, 10.759, 1.136], [1.003, 4.856, 1.384], [10.88, 8.688, 9.881], [2.528, 0.137, 8.31], [10.152, 10.031, 5.175], [0.328, 3.567, 6.013], [7.147, 9.315, 5.44], [7.522, 0.937, 6.069]], "O": [[0.364, 8.617, 8.228], [2.735, 4.894, 2.235], [6.019, 5.693, 4.443], [8.635, 10.448, 6.089], [5.291, 1.261, 0.234], [10.538, 8.224, 5.067], [0.95, 3.174, 2.044], [2.932, 4.389, 8.225], [0.427, 2.005, 10.559], [3.183, 0.177, 6.685], [2.294, 7.816, 6.447], [9.634, 0.168, 3.741], [4.961, 10.767, 2.537], [10.829, 2.333, 4.759], [5.291, 6.307, 1.752], [7.826, 8.433, 9.578], [7.492, 4.531, 2.33], [2.024, 2.83, 6.268], [0.286, 6.38, 6.912], [8.288, 8.58, 4.321], [1.326, 8.335, 0.053], [9.221, 2.55, 2.575], [7.691, 0.234, 0.947], [0.829, 0.488, 8.409], [6.679, 4.475, 6.769], [3.812, 4.445, 5.52], [5.355, 7.986, 8.987], [9.571, 4.414, 5.876], [10.043, 4.586, 1.045], [3.311, 10.361, 0.353], [3.299, 1.326, 9.327], [2.134, 6.758, 8.888], [2.927, 7.844, 1.86], [9.938, 7.346, 10.452], [0.68, 9.023, 2.537], [3.117, 9.43, 8.697], [0.644, 0.55, 1.769], [6.609, 8.525, 6.849], [8.161, 2.088, 4.866], [7.082, 1.919, 7.44], [8.731, 6.718, 6.388], [5.869, 8.614, 4.194], [7.424, 6.197, 10.735], [8.903, 5.425, 8.491], [3.93, 5.678, 10.374], [8.896, 6.195, 3.859], [6.141, 3.533, 9.237], [10.305, 10.333, 10.362], [2.812, 1.814, 1.018], [0.888, 10.527, 5.404], [6.377, 10.591, 8.961], [4.648, 2.727, 7.155], [4.817, 6.586, 6.687], [9.37, 1.671, 9.127], [1.376, 4.78, 10.495], [2.633, 1.15, 4.068], [5.742, 9.225, 0.241], [8.077, 3.251, 0.177], [8.317, 8.245, 1.367], [6.192, 10.897, 5.306], [0.013, 4.077, 7.745], [0.704, 6.462, 2.128], [3.604, 6.609, 4.205], [3.382, 9.765, 4.571], [1.057, 4.779, 4.829]], "Si": [[2.607, 5.301, 9.522], [9.856, 5.395, 7.172], [1.163, 1.9, 1.102], [3.718, 0.971, 10.807], [4.64, 5.872, 5.268], [8.39, 7.486, 10.82], [8.729, 3.772, 1.582], [10.675, 0.823, 9.529], [6.12, 3.235, 7.639], [1.266, 7.862, 1.601], [2.413, 0.062, 5.282], [1.283, 7.452, 7.652], [6.353, 9.15, 9.608], [3.308, 3.581, 6.884], [9.537, 1.793, 3.983], [9.157, 7.354, 4.941]], "Y": [[3.624, 8.235, 10.432], [2.293, 3.329, 3.868], [4.325, 8.765, 6.987], [7.257, 1.499, 9.811], [5.974, 4.76, 0.294], [10.021, 3.923, 9.74], [7.757, 4.394, 4.718], [6.975, 7.136, 2.861], [1.369, 6.844, 4.667], [9.537, 10.213, 1.67], [6.919, 6.618, 7.809], [2.547, 10.439, 2.405]]}}, "run_times": ["melt and quench on the learned potential PET-MAD-S 1.6 (with VASP's single points, to correct its pressure), 6 runs (100 to 103 atoms): 7,217 to 8,340 s each on 4 vCPUs (AMD EPYC).", "r²SCAN+rVV10 relaxation in VASP, 6 runs (100 to 103 atoms): 259 to 650 s each on 16 vCPUs (AMD EPYC, Intel Xeon).", "r²SCAN response to a field in VASP, 4 runs (100 to 103 atoms): 916 to 1,580 s each on 16 vCPUs (AMD EPYC, Intel Xeon).", "r²SCAN+rVV10 force constants in VASP, 4 runs (100 to 103 atoms): 568 to 1,037 s each on 16 vCPUs (AMD EPYC).", "r²SCAN+rVV10 elastic constants in VASP, 6 runs (100 to 103 atoms): 565 to 1,506 s each on 16 vCPUs (AMD EPYC, Intel Xeon).", "HSE06 levels in VASP, 4 runs (100 to 103 atoms): 192 to 232 s each on 16 vCPUs (AMD EPYC, Intel Xeon).", "r²SCAN optical spectrum in VASP, 4 runs (100 to 103 atoms): 466 to 708 s each on 16 vCPUs (AMD EPYC, Intel Xeon)."]}